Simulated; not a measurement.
{"formula": "FeCo4Ni4", "space_group": "I4/mmm", "property": "electric field gradients and quadrupole couplings", "method": {"name": "r²SCAN", "program": "our DFT code", "known_error": "In our tests on 74 crystals, none a known magnet or with a U, 83 quadrupole couplings lay typically 10% from the measured ones, but small ones can be far off, and in four salts with nearly degenerate d orbitals Fe's Mössbauer splittings were mostly 1.6 to 3 times too large."}, "notes": ["The gradients are for atoms at rest. Vzz is the tensor's principal value of largest size. A coupling is the size of eQVzz/h, for the isotope's tabulated quadrupole moment Q (Stone, IAEA, INDC(NDS)-0833, 2021).", "The gradient at Ni is less sure than the known error says. In our repeats of gradients over 0.3 × 10²¹ V/m² that passed our other checks, our DFT code's and VASP's sizes differed by over a quarter at 17 of 48 sites of Ni and 12 of 44 of Ir, against 4% of all others.", "The gradients are those of the magnetic state, whose order, uneven filling of the orbitals or slight distortion can give a site a gradient or an asymmetry that the structure's symmetry forbids. Where it makes a site's atoms differ, the largest is given. An NQR line leaves out the hyperfine field of that order, which would split it.", "The remaining notes are on the crystal's structure and ground state.", "r²SCAN puts the magnetic metals Cr, Fe and Co too low in energy beside many of their compounds, so one that has been made can seem unstable, most of all where that element is among its competing phases.", "r²SCAN can give a metal moments that are too large, or that the real one lacks, and can choose the wrong order."], "caution": "Some of these results are doubtful; see the notes after them.", "values": {"sites": {"Fe": {"Vzz_1e21_V_per_m2": -1.24, "asymmetry": 0.0}, "Co": {"Vzz_1e21_V_per_m2": -1.36, "asymmetry": 0.62, "Vzz_axis": "along c", "isotope": "59Co", "quadrupole_coupling_size_MHz": 13.8, "highest_NQR_line_MHz": 2.84}, "Ni": {"Vzz_1e21_V_per_m2": 0.76, "asymmetry": 0.5, "isotope": "61Ni", "quadrupole_coupling_size_MHz": 2.98, "highest_NQR_line_MHz": 1.55}}}, "structure": {"cell": {"a": 7.382, "c": 3.543}, "sites": [["Fe", "2a", 0, 0, 0], ["Co", "8h", 0.3311, 0.3311, 0], ["Ni", "8i", 0.3342, 0, 0]], "relaxed_in": "r²SCAN", "starting_structure": "a calculated one from the Alexandria database"}, "ground_state": {"method": "r²SCAN", "program": "our DFT code", "energy_above_hull_meV_per_atom": 51, "magnetic_order": "ferromagnetic"}, "notes_on_the_results": {"notes": ["By Löwdin's projections, Co's d orbitals hold 7.75 electrons, and dxy + dx²−y² − (dxz + dyz)/2 − dz² is −0.05, with z along the axis of Vzz. These counts move charge from anions to cations, so they compare only between sites with like neighbours, and to about 0.03 electron. A positive imbalance makes Vzz more positive, but uneven p orbitals, which aren't counted, often outweigh it.", "At Fe and Ni, a coarser mesh of k-points may change the gradient by up to a quarter, or by 0.04 × 10²¹ V/m² where it is small."]}, "run_times": {"this_property": ["Our DFT code, r²SCAN single point with electric field gradients, 2 runs (9 atoms, spin-polarised): 52 s (2,187 k-points) and 96 s (3,993 k-points) on 16 vCPUs.", "Our DFT code, r²SCAN single point (9 atoms, 1,029 k-points, spin-polarised): 64 s on 4 vCPUs (AMD EPYC).", "Together these used 44 vCPU-minutes."]}}